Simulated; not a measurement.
{"formula": "MoP4O12", "space_group": "P-1", "property": "refractive index and optical absorption", "method": {"name": "r²SCAN+U by independent particles, moved to HSE06's gap, without excitons, local fields, phonons or spin–orbit coupling", "program": "dft", "known_error": "We have no test on magnets, and in our tests on 54 other crystals with direct gaps over 1.2 eV, it missed the refractive index measured below the gap by 3% on average."}, "notes": ["Those differ slightly, which adds to the error of any difference between the runs, and can by itself fail a check.", "In a magnet one shift for all transitions is crude, and those within an ion's own shell, which colour many such crystals, are missing.", "The onsets share the error of HSE06's gap. In our one test on a magnet of a 4d or 5d metal HSE06's gap was about 2 eV wider than the measured one, and in 44 magnetic insulators of 3d metals it missed by 0.7 eV on average.", "Coordinates of k are in the reciprocal axes of the conventional cell.", "The remaining notes are on the crystal's structure and ground state.", "The gap in r²SCAN+U may be too narrow, but a U on Mo or W can also open a gap in a crystal that is really a metal.", "r²SCAN+U can choose the wrong magnetic order, or give one to a crystal that really has none.", "With a U, an order of the d orbitals can distort a crystal far more than it really does."], "caution": "Some of these results are doubtful; see the notes after them.", "values": {"refractive_index_at_long_wavelengths": 1.73, "electronic_permittivity": 2.98, "refractive_index_at_589_nm": 1.78, "refractive_index_at_589_nm_by_polarisation": {"at 58° from b": 1.7, "at 13° from c": 1.76, "at 24° from a": 1.87}, "birefringence_at_long_wavelengths": 0.112, "birefringence_at_589_nm": 0.169, "abbe_number": null, "onset_of_direct_absorption_at_1_per_μm_eV": 2.51, "onset_above_band_gap_eV": 0.36, "onset_of_direct_absorption_at_10_per_μm_eV": 3.14, "direct_absorption_at_589_nm_per_μm": 0, "efficiency_of_an_ideal_solar_cell_0.5_μm_thick_by_direct_absorption_percent": 3.4}, "structure": {"cell": {"a": 7.295, "b": 7.393, "c": 9.691, "alpha": 107.51, "beta": 99.79, "gamma": 111.21}, "sites": [["Mo", "2i", 0.0571, 0.3028, 0.2497], ["P", "2i", 0.2615, 0.7868, 0.5242], ["P", "2i", 0.2639, 0.2342, 0.9707], ["P", "2i", 0.2799, 0.0045, 0.3145], ["P", "2i", 0.3105, 0.534, 0.8154], ["O", "2i", 0.0956, 0.7378, 0.598], ["O", "2i", 0.1362, 0.5955, 0.8315], ["O", "2i", 0.1517, 0.0007, 0.9033], ["O", "2i", 0.1704, 0.8227, 0.1702], ["O", "2i", 0.2092, 0.3521, 0.1014], ["O", "2i", 0.242, 0.1999, 0.3397], ["O", "2i", 0.2451, 0.9586, 0.4626], ["O", "2i", 0.2487, 0.3169, 0.8401], ["O", "2i", 0.2603, 0.6089, 0.3998], ["O", "2i", 0.3676, 0.5133, 0.6769], ["O", "2i", 0.4753, 0.9169, 0.6546], ["O", "2i", 0.4961, 0.702, 0.9707]], "relaxed_in": "r²SCAN+U (U = 2.7 eV on Mo)", "starting_structure": "a calculated one from the Alexandria database"}, "ground_state": {"method": "r²SCAN+U", "program": "dft", "energy_above_hull_meV_per_atom": 17, "magnetic_order": "antiferromagnetic"}, "notes_on_the_results": {"notes": ["Every transition is moved up by 0.36 eV, which makes the least direct gap 2.18 eV, as in HSE06. The band gap in HSE06 is 2.16 eV, and without phonons nothing is absorbed between the two.", "The transition across r²SCAN+U's least direct gap, at the zone-boundary point k = (0, 0.5, −0.5), is forbidden or nearly so: its Kane energy 2|p|²/m is under 0.01 eV. No transition at that point up to 3.0 eV higher has a mean Kane energy of 1 eV.", "Direct absorption that is under 1 per μm, but can still matter in a thick piece, begins at the least direct gap of 2.18 eV.", "Some polarisation reaches 1 per μm at 2.48 eV, but from 2.57 to 3.07 eV none does, and only at 3.27 eV do they all. The first polarisation lies at 17° from a and the last at 62° from b, 88° apart. In between, the strongest absorption falls back to 0.00 per μm, at 2.72 eV.", "Up to 9 eV, the mean ε₂, smoothed, has peaks of 1.0 at 3.2 eV, 1.1 at 4.4 eV, 0.82 at 5.3 eV and 1.2 at 6.3 eV.", "The mean index rises by 0.0188 from 656 to 486 nm, for an Abbe number of 41.3, which doesn't count, since the crystal absorbs at or near those wavelengths.", "Sunlight (AM1.5G) offers 11.4 mA/cm² above the band gap of 2.16 eV, of which a film 500 nm thick on a mirror, with no reflection at its front, absorbs 2.0. With only the radiative loss of a perfect absorber with that gap, a film's efficiency would be 3.4%.", "A weaker band lies below the main absorption, and the onset at 1 per μm may be either's.", "HSE06 can hold up moments and open a false gap in a compound of a 4d or 5d metal that is really a metal, as many ruthenates and molybdates are.", "The remaining notes are on the crystal's structure and ground state.", "The crystal's relaxation began in space group C2/c with 34 atoms in the primitive cell, and didn't keep that symmetry.", "Another structure of this formula, one from the Materials Project in space group C2/c, lies 6 meV per atom below the crystal."]}, "run_times": {"this_property": ["HSE06 single point with band energies (34 atoms, 18 k-points, bands at 6 k-points, spin-polarised): 2.4 min on 16 vCPUs (AMD EPYC).", "PBEsol+U single point, 2 runs (34 atoms, 8 k-points, spin-polarised): 27 to 29 s each on 4 vCPUs (AMD EPYC).", "PBEsol+U search for the lowest filling of the orbitals (34 atoms, 8 k-points, spin-polarised, light settings): 3.8 min on 4 vCPUs (AMD EPYC).", "HSE06 single point with band energies (34 atoms, 18 k-points, bands at 6 k-points, spin-polarised): 15 min on 16 vCPUs (AMD EPYC).", "r²SCAN+U single point with independent-particle optics, 2 runs (34 atoms, 100 k-points, spin-polarised): 4.0 min (1 k-point for the optics, 58 empty bands) and 43 min (107 empty bands) on 16 vCPUs (AMD EPYC).", "Together these used 17 vCPU-hours."]}}